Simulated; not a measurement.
{"formula": "Ag2CdSBr2", "space_group": "Cmc2_1", "property": "band gap", "method": {"name": "HSE06, without phonons or spin–orbit coupling, but for the values that name the coupling", "program": "dft", "known_error": "In our tests on 80 compounds of Cu or Ag, HSE06 missed the measured gap by 0.35 eV on average, and was usually too narrow."}, "notes": ["HSE06's band edges were sought on its k-mesh, at points where the ground state's bands lie at or near their edges, and where its own levels pointed to a narrower gap. So a place that symmetry doesn't fix is usually taken from those bands, and is only rough.", "Coordinates of k are in the reciprocal axes of the conventional cell."], "caution": "The crystal's structure or ground state is in some doubt; see the notes after the results.", "values": {"band_gap_eV": 2.19, "gap_type": "indirect", "valence_top_at": "near k = (0.24, 0, 0)", "conduction_bottom_at": "Γ", "least_direct_gap_eV": 2.26, "least_direct_gap_at": "Γ", "band_gap_with_spin_orbit_eV": 2.16}, "structure": {"cell": {"a": 14.061, "b": 6.738, "c": 6.448}, "sites": [["Ag", "8b", 0.1561, 0.0923, 0], ["Cd", "4a", 0, 0.4419, 0.3865], ["S", "4a", 0, 0.2391, 0.0737], ["Br", "8b", 0.1652, 0.2993, 0.5925]], "relaxed_in": "r²SCAN+rVV10", "starting_structure": "a calculated one, made by putting other elements into a structure from the Materials Project or the Crystallography Open Database and relaxing it with the learned potential PET-OMat"}, "ground_state": {"method": "r²SCAN+rVV10", "program": "dft", "energy_above_hull_meV_per_atom": 82, "band_gap_eV": 1.44, "magnetic_order": "none"}, "notes_on_the_results": {"notes": ["At their nearest, the two edges' k-points lie 0.11 Å⁻¹ apart.", "The gap with spin–orbit coupling is HSE06's, less the 0.03 eV that the coupling takes from the gap in r²SCAN on this structure.", "The remaining notes are on the crystal's structure and ground state.", "The crystal's relaxation moved far from the starting structure."]}, "run_times": {"this_property": ["HSE06 single point with band energies (12 atoms, 48 k-points, bands at 4 k-points): 44 s on 16 vCPUs (Intel Xeon).", "r²SCAN single point, 2 runs (12 atoms): 18 s (36 k-points) and 40 s (128 k-points) on 4 vCPUs (Intel Xeon).", "r²SCAN single point with band energies (12 atoms, 36 k-points, bands at 64 k-points): 13 s on 16 vCPUs (Intel Xeon).", "r²SCAN single point with band energies, 3 runs (12 atoms, 36 k-points): from 25 s (bands at 15 k-points) to 36 s (bands at 19 k-points) on 4 vCPUs (Intel Xeon), summing to 96 s.", "r²SCAN+SOC single point with band energies (12 atoms, 36 k-points, with a search for the band edges over many further k-points): 63 s on 16 vCPUs (Intel Xeon).", "Together these used 42 vCPU-minutes.", "Of these, the runs added for a study of the band edges with spin–orbit coupling (methods run: r²SCAN, r²SCAN+SOC) used 31 vCPU-minutes.", "A calculation may also rest on runs that weren't added for it."]}}